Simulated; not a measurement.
{"material": "amorphous Si₉₄La₆ oxynitride with 35% N", "nominal_atomic_percent": {"La": 2.24, "N": 21.92, "O": 40.72, "Si": 35.12}, "how_its_cells_were_made": "The learned potential PET-MAD-S 1.6 cooled 6 melts of about 101 atoms (starting temperature 3800 to 4100 K) at 85 to 90 K/ps, with its pressure corrected to DFT's, to 45% of their starting temperature, and then to 300 K in a few ps. VASP, in r²SCAN+rVV10 without spin, then relaxed each glass's atoms and volume at 0 K. Springs kept the hot anions from pairing. So fast a quench leaves more disorder than a real glass has, and the composition may really crystallise or unmix.", "cell": "Number 2 of 6. One cell's values scatter about the glass's.", "atoms_in_the_cell": {"La": 2, "N": 22, "O": 42, "Si": 36}, "structure": {"method": "A learned potential's quench, last relaxed in r²SCAN+rVV10 by our DFT code.", "cubic_cell_side_angstrom": 10.961, "positions_angstrom": {"La": [[10.06, 10.38, 8.27], [5.46, 0.82, 9.83]], "N": [[0.0, 1.68, 5.05], [5.09, 5.29, 3.83], [4.93, 8.9, 1.5], [0.92, 3.8, 4.63], [8.81, 6.33, 5.81], [3.89, 7.15, 8.93], [1.0, 6.3, 3.18], [4.91, 7.1, 6.07], [5.02, 0.65, 3.24], [4.83, 4.4, 10.22], [7.53, 2.01, 2.59], [9.46, 3.82, 9.6], [9.53, 3.89, 6.46], [7.48, 8.84, 5.28], [2.97, 2.36, 9.24], [4.91, 1.19, 7.41], [0.57, 3.21, 7.67], [3.94, 6.08, 1.37], [6.54, 10.93, 0.99], [7.86, 4.38, 3.93], [7.57, 10.37, 7.79], [6.48, 7.9, 7.75]], "O": [[7.4, 5.19, 10.34], [9.2, 10.68, 5.83], [7.11, 0.72, 5.07], [10.73, 10.57, 3.51], [5.98, 5.45, 8.17], [0.94, 10.56, 1.13], [6.26, 9.34, 9.98], [3.15, 10.31, 5.88], [2.6, 5.23, 10.01], [6.88, 3.02, 8.94], [1.95, 8.51, 7.41], [9.93, 8.12, 4.11], [8.89, 4.12, 1.3], [2.86, 5.61, 5.18], [10.47, 5.81, 8.13], [1.54, 8.6, 4.69], [2.36, 1.71, 6.89], [3.88, 0.66, 1.14], [5.54, 9.88, 6.14], [2.47, 1.71, 3.44], [9.93, 8.2, 6.74], [2.24, 8.31, 1.49], [6.8, 4.54, 6.08], [10.6, 8.6, 0.28], [3.93, 9.87, 8.37], [8.69, 8.51, 9.44], [0.58, 10.37, 6.18], [9.12, 1.51, 8.38], [0.2, 1.92, 2.36], [0.82, 0.66, 8.95], [9.32, 0.25, 1.35], [4.04, 3.27, 2.11], [3.83, 7.63, 3.62], [5.6, 6.97, 10.74], [0.51, 6.4, 5.68], [1.96, 8.97, 9.99], [9.6, 6.34, 10.92], [3.87, 3.97, 7.65], [6.33, 4.35, 1.76], [5.65, 2.78, 4.47], [7.9, 1.78, 10.79], [7.78, 8.13, 0.83]], "Si": [[1.42, 5.39, 4.49], [1.86, 9.39, 6.04], [3.8, 1.7, 2.51], [4.79, 4.76, 2.18], [0.04, 3.1, 5.99], [8.35, 4.73, 5.54], [1.52, 1.94, 8.34], [4.16, 6.43, 4.69], [10.78, 0.35, 2.05], [8.89, 7.96, 5.36], [0.98, 2.31, 3.76], [3.72, 2.34, 7.54], [8.9, 4.89, 10.83], [5.18, 6.79, 7.83], [2.94, 8.55, 8.73], [5.13, 10.62, 1.82], [6.18, 8.35, 0.38], [7.73, 3.73, 2.37], [10.2, 4.17, 8.1], [4.33, 10.66, 6.94], [3.69, 7.69, 2.0], [10.56, 0.08, 5.05], [6.22, 4.28, 4.59], [7.55, 10.48, 6.07], [1.22, 9.07, 0.49], [3.41, 4.01, 9.32], [8.41, 2.46, 9.39], [6.39, 1.47, 3.86], [0.47, 7.51, 4.14], [9.15, 7.89, 10.91], [7.84, 0.95, 1.26], [6.3, 4.5, 9.41], [10.23, 6.58, 6.75], [6.1, 8.33, 6.15], [4.14, 6.04, 10.53], [7.24, 9.02, 8.7]]}}, "density": {"method": "The volume that VASP's r²SCAN+rVV10 gave after the learned potential's quench.", "known_error": "It was 4% from the measured density (root mean square) in 45 oxide glasses and dense films.", "g_per_cm3": 2.86}, "thermal_conductivity": {"method": "Calculated by the harmonic theory of Allen and Feldman, in r²SCAN+rVV10 without spin, by our plane-wave PAW DFT code. That relaxed the cell's atoms again at its volume, to 0.003 eV/Å, and found its force constants by perturbation theory, at 500 eV and Γ. They were interpolated to 4×4×4 wavevectors, with the long-ranged forces of the Born charges. A mode's diffusivity sums its couplings to the others by the heat flux, and we gave that sum's delta function a Gaussian's standard deviation of 1.6 meV, which is four spacings of the lower half of the modes. The modes have Bose–Einstein statistics, and the structure is frozen at every temperature. Anharmonicity, the long free paths of sound waves, any electrons' heat and a film's interfaces are left out.", "known_error": "It usually reads low, and it failed its check on films. For about 55 bulk oxide glasses at room temperature, it gave a median 0.8 of the measured value, and 0.65 to 1.1 for eight in ten. About a quarter of those were measured as diffusivities, which we multiplied by our own heat capacities. For 19 oxide and nitride films the median was 0.8 too, but that range was 0.5 to 1.6, and it predicted the changes between one laboratory's films no better than assuming none. In–Zn and In–Ga–Zn oxides read 0.45 to 0.75, and no oxide of Hf or Zr could be checked. Other temperatures are nearly unchecked, and the cold values can be much lower still, as Si₃N₄'s was at 100 K.", "at_300_k_w_per_m_k": 0.97, "along_x_y_and_z_at_300_k_w_per_m_k": [1.07, 1.05, 0.788], "by_temperature_w_per_m_k": {"100 K": 0.41, "150 K": 0.618, "200 K": 0.77, "250 K": 0.884, "300 K": 0.97, "400 K": 1.09, "500 K": 1.16, "600 K": 1.21}}, "dielectric_response": {"method": "Perturbation theory in r²SCAN+rVV10 by our DFT code, on a shifted 2×2×2 mesh, with the ions' part from the harmonic modes at Γ. One soft mode can dominate that part in a cell.", "known_error": "These weren't themselves checked against measurements. In 356 oxide cells both constants were a median 2% above those of a method in VASP, whose static constant erred by about 25% against measured oxides. That one was 1.6 to 1.8 times too high for five of nine films with much La or Zr, and only 0.4 to 0.6 of the four highest measured constants, those of Nb₂O₅, SrTa₂O₆, LaLuO₃ and a bismuth borate.", "electronic_dielectric_constant": 2.89, "static_dielectric_constant": 6.35, "mean_born_charges_e": {"La": 3.9, "N": -2.08, "O": -1.8, "Si": 3.16}}, "run_times": ["r²SCAN+rVV10 relaxation, perturbation theory with a field and Allen–Feldman sums in our DFT code (102 atoms): 427 s on 16 vCPUs (AMD EPYC)."]}